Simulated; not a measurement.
{"series": "Loss of X from Zn(OEt)X as a radical, in the gas", "what_changes": "the ligand X", "about": "These values are gathered from the members' own records, and the series may have further members that aren't given here. A pair of members is compared in the methods that have both. The methods disagree on it if two put it in opposite orders, each by more than any stated margin, and it's otherwise too close to tell if one is within that margin. Signs are counted likewise. A percentage is null where the mean size is within the margin. Agreement between methods doesn't show that they're right.", "quantities": [{"quantity": "the reaction's enthalpy at 298 K, in kJ/mol", "methods_and_checks": ["Single points, in Gaussian bases, on PBE0-D3(BJ) structures, with shared vibrational and spin–orbit terms. CCSD(T) is in a triple-zeta basis, with MP2's correction to quadruple zeta. A member may never have been made. The check that follows covers only the members that are marked as within it. On 36 measured main-group bond enthalpies (nearly all to H, halogens or alkyls, and none of them to Ga or In), ωB97M-V is off by a mean of 10 kJ/mol (3.1%), and passes the marks that were set beforehand."], "members": [{"member": "ZnH(OEt) (X = H)", "note": "It's within the check.", "ωB97M-V": 343.3, "PBE0-D3(BJ)": 324.4, "r²SCAN-D4": 331.9, "ωB97M(2)": 341.0, "CCSD(T)": 347.2}, {"member": "ZnMe(OEt) (X = Me)", "note": "Bonds like this one missed the check: ωB97M-V puts the first bonds of ZnEt2, CdMe2 and HgMe2 15 to 26% over their measured values, and CCSD(T) is high too.", "ωB97M-V": 319.2, "PBE0-D3(BJ)": 305.4, "r²SCAN-D4": 294.6, "ωB97M(2)": 321.1, "CCSD(T)": 325.5}, {"member": "ZnCl(OEt) (X = Cl)", "note": "It's within the check.", "ωB97M-V": 440.1, "PBE0-D3(BJ)": 431.0, "r²SCAN-D4": 433.3, "ωB97M(2)": 436.8, "CCSD(T)": 439.8}, {"member": "Zn(OEt)2 (X = OEt, ethoxo)", "ωB97M-V": 343.8, "PBE0-D3(BJ)": 326.2, "r²SCAN-D4": 326.4, "ωB97M(2)": 353.5, "CCSD(T)": 367.4}], "agreement": {"margin": 4.0, "all methods": {"on_each_member's_sign": {"agree": 4, "disagree": 0}, "on_each_pair's_order": {"agree": 5, "disagree": 1}}, "PBE0-D3(BJ) against ωB97M-V": {"on_each_member's_sign": {"agree": 4, "disagree": 0}, "on_each_pair's_order": {"agree": 5, "disagree": 0, "too_close_to_tell": 1}, "mean_difference": -14.9, "mean_absolute_difference_as_percent_of_the_mean_size": 4.1, "mean_absolute_difference_in_changes_between_members_as_percent_of_their_mean_size": 9.1}, "r²SCAN-D4 against ωB97M-V": {"on_each_member's_sign": {"agree": 4, "disagree": 0}, "on_each_pair's_order": {"agree": 5, "disagree": 0, "too_close_to_tell": 1}, "mean_difference": -15.1, "mean_absolute_difference_as_percent_of_the_mean_size": 4.2, "mean_absolute_difference_in_changes_between_members_as_percent_of_their_mean_size": 16.4}, "ωB97M(2) against ωB97M-V": {"on_each_member's_sign": {"agree": 4, "disagree": 0}, "on_each_pair's_order": {"agree": 5, "disagree": 0, "too_close_to_tell": 1}, "mean_difference": 1.5, "mean_absolute_difference_as_percent_of_the_mean_size": 1.2, "mean_absolute_difference_in_changes_between_members_as_percent_of_their_mean_size": 11.9}, "CCSD(T) against ωB97M-V": {"on_each_member's_sign": {"agree": 4, "disagree": 0}, "on_each_pair's_order": {"agree": 5, "disagree": 0, "too_close_to_tell": 1}, "mean_difference": 8.37, "mean_absolute_difference_as_percent_of_the_mean_size": 2.4, "mean_absolute_difference_in_changes_between_members_as_percent_of_their_mean_size": 20.4}}}, {"quantity": "the length of the bond that breaks, in Å", "methods_and_checks": ["Relaxed in PBE0-D3(BJ), in the DFT code. On 33 measured gas-phase bond lengths, PBE0-D3(BJ) is off by a mean of 0.009 Å (0.5%), and passes the marks that were set beforehand."], "members": [{"member": "ZnH(OEt) (X = H)", "PBE0-D3(BJ)": 1.495}, {"member": "ZnMe(OEt) (X = Me)", "PBE0-D3(BJ)": 1.904}, {"member": "ZnCl(OEt) (X = Cl)", "PBE0-D3(BJ)": 2.067}, {"member": "Zn(OEt)2 (X = OEt, ethoxo)", "PBE0-D3(BJ)": 1.757}]}]}